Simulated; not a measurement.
{"formula": "Ta2P3Se8", "space_group": "Pbam", "property": "relaxed structure and formation energy", "method": {"name": "r²SCAN+rVV10", "program": "dft", "known_error": "On crystals of molecules or chains in our tests, it missed measured formation enthalpies by 0.07 eV per atom and volumes by 3% on average. Its competing phases and elements may have used any of our builds. Put on one zero, their energies agreed within 0.13 meV per atom in nine of ten, but about one magnetic run in fifty ended in another state."}, "notes": ["The values with spin–orbit coupling rest on a further run, with no atom moved. All the others leave it out.", "The hull is built from a list of measured and predicted phases of these elements, in the same method. Most of those were relaxed by a learned potential and then loosely by DFT, which in a few left the potential's cell as it was.", "In our tests the cohesive energies of 22 transition metals missed by 0.4 eV per atom on average, and a compound carries its elements' errors in proportion.", "The states at the Fermi level are averaged over about 0.1 eV.", "A label such as P1 counts that element's sites, in the structure's order.", "The formation energy is relative to bcc Ta, black P (measured enthalpies usually start from red P or else from white P, which lies higher) and trigonal Se.", "Our list of phases has no other structure of this formula, so none was compared."], "structure": {"cell": {"a": 10.568, "b": 17.077, "c": 3.34}, "sites": [["Ta", "4g", 0.2212, 0.1047, 0], ["P", "2b", 0, 0, 0.5], ["P", "4h", 0.1248, 0.6847, 0.5], ["Se", "4g", 0.027, 0.6014, 0], ["Se", "4g", 0.2611, 0.2594, 0], ["Se", "4h", 0.0436, 0.1428, 0.5], ["Se", "4h", 0.2379, 0.9885, 0.5]], "relaxed_in": "r²SCAN+rVV10", "before_relaxation": {"source": "a calculated one from the Alexandria database", "space_group": "Pbam", "cell": {"a": 10.902, "b": 19.036, "c": 3.365}, "sites": [["Ta", "4g", 0.2073, 0.1004, 0], ["P", "2b", 0, 0, 0.5], ["P", "4h", 0.1434, 0.6739, 0.5], ["Se", "4g", 0.0466, 0.5994, 0], ["Se", "4g", 0.243, 0.2399, 0], ["Se", "4h", 0.0319, 0.1312, 0.5], ["Se", "4h", 0.2318, 0.9962, 0.5]]}}, "values": {"formation_energy_eV_per_atom": -0.375, "energy_above_hull_meV_per_atom": 119, "cohesive_energy_eV_per_atom": 4.14, "band_gap_eV": 0.0, "states_at_fermi_level_per_eV_per_atom": 0.29, "unenhanced_sommerfeld_coefficient_mJ_per_K2_per_mol_of_atoms": 0.68, "density_g_per_cm3": 5.99, "volume_Å3_per_atom": 23.18, "magnetic_order": "none", "formation_energy_with_spin_orbit_eV_per_atom": -0.372, "band_gap_with_spin_orbit_eV": 0.0, "states_at_fermi_level_with_spin_orbit_per_eV_per_atom": 0.29, "dimensions_of_bonding": 1, "is_polar": false, "nearest_neighbours_Å": {"P–Se": 2.42, "Ta–Se": 2.59}, "neighbours": {"Ta": "6 Se at 2.59 to 2.67 Å, 2 P at 2.70 Å and 2 Ta at 3.34 Å [2 more P at 3.38 Å]", "P1": "4 Se (2 at 2.48 and 2 at 2.52 Å)", "P2": "4 Se (2 at 2.42 and 2 at 2.43 Å) and 2 Ta at 2.70 Å", "Se1 and Se2": "2 P at 2.42 to 2.43 Å and 1 Ta at 2.66 to 2.67 Å", "Se3 and Se4": "1 P at 2.48 to 2.52 Å and 2 Ta at 2.59 to 2.60 Å"}, "lowest_mixture_of_other_formulas": [{"formula": "TaSe3", "space_group": "P2_1/m", "share_of_atoms": 0.615, "formation_energy_eV_per_atom": -0.762, "structure_is_from": "the Materials Project"}, {"formula": "PSe", "space_group": "P2_1/c", "share_of_atoms": 0.308, "formation_energy_eV_per_atom": -0.082, "structure_is_from": "the Materials Project"}, {"formula": "P", "share_of_atoms": 0.077}], "energy_above_that_mixture_meV_per_atom": 119}, "notes_on_the_results": {"notes": ["DFT reaches this structure both by itself and after a learned potential has taken the relaxation's first steps. No distortion of lower symmetry was looked for, except any that an order of spins or orbitals brings, so the crystal may be unstable against one.", "Through its 6 Se, Ta shares edges with 2 Ta and 4 P. Through its 4 Se, P1 shares edges with 4 Ta. Through its 4 Se, P2 shares edges with 2 Ta and 2 P.", "The strongest bonds, judged by their lengths, form chains, and the shortest contact between those is P–Se at 3.44 Å.", "No lower state came from starting with parallel spins."]}, "run_times": {"relaxation_and_ground_state": ["The learned potential PET-MAD, first guess at the structure, which DFT may not use (26 atoms): 22 s on 4 vCPUs (Intel Xeon).", "r²SCAN+rVV10 single point, 5 runs (26 atoms): from 8 s (54 k-points, light settings) to 15 s (20 k-points, spin-polarised) on 16 vCPUs (AMD EPYC), summing to 57 s.", "r²SCAN+rVV10 relaxation, 4 runs (26 atoms): from 9 s (24 k-points, 2 steps) to 57 s (192 k-points, 8 steps) on 16 vCPUs, summing to 2.1 min.", "r²SCAN+rVV10 single point with band energies (26 atoms, 84 k-points, bands at 108 k-points): 45 s on 16 vCPUs (AMD EPYC).", "r²SCAN+rVV10 single point with density of states (26 atoms, 42 k-points, 336-point k-mesh for the density of states): 55 s on 16 vCPUs (Intel Xeon).", "r²SCAN+rVV10+SOC single point with density of states (26 atoms, 42 k-points, 336-point k-mesh for the density of states): 2.6 min on 16 vCPUs (Intel Xeon).", "Together these used 2.0 vCPU-hours."]}}